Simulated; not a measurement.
{"formula": "CaU3Ti8O24", "space_group": "P-1", "property": "electric field gradients and quadrupole couplings", "method": {"name": "r²SCAN+U (U = 1 eV on uranium and 1.4 eV on Ti)", "program": "dft", "known_error": "In our tests on 74 crystals, none a known magnet or with a U, 83 quadrupole couplings lay typically 10% from the measured ones, but small ones can be far off, and in four salts with nearly degenerate d orbitals Fe's Mössbauer splittings were mostly 1.6 to 3 times too large."}, "notes": ["The gradients are for atoms at rest. Vzz is the tensor's principal value of largest size. A coupling is the size of eQVzz/h, for the isotope's tabulated quadrupole moment Q (Stone, IAEA, INDC(NDS)-0833, 2021). A site's number counts its element's sites in the structure's order.", "Spin–orbit coupling is left out, which can move the gradients at and beside U. In our tests it moved some heavy elements' by next to nothing, and Bi's in Bi₂Se₃ by over half.", "The gradients are those of the magnetic state, whose order, uneven filling of the orbitals or slight distortion can give a site a gradient or an asymmetry that the structure's symmetry forbids. Where it makes a site's atoms differ, the largest is given. An NQR line leaves out the hyperfine field of that order, which would split it.", "The remaining notes are on the crystal's structure and ground state.", "The ground state's moments on uranium are the spins alone, without the orbital moments that spin–orbit coupling brings. The real moments on uranium, and their order, may be quite different, or they may vanish.", "In our tests on UO₂, CeO₂ and CeF₃, the gap in r²SCAN+U was about 1 to 3 eV too narrow (against the measured gaps in Chen and Kaltsoyannis, J. Phys. Chem. C 126, 11426, 2022; Lukens et al., Chemical Science, 2023; and Itoh et al., Journal of Luminescence, 2009).", "With spin–orbit coupling a gap in r²SCAN+U is usually too narrow, so it needn't be nearer the real one than the gap without.", "r²SCAN+U can choose the wrong magnetic order, or give one to a crystal that really has none."], "caution": "Some of these results are doubtful; see the notes after them.", "structure": {"cell": {"a": 7.453, "b": 7.858, "c": 8.408, "alpha": 99.22, "beta": 111.5, "gamma": 94.96}, "sites": [["Ca", "1a", 0, 0, 0], ["U", "1h", 0.5, 0.5, 0.5], ["U", "2i", 0.2505, 0.7528, 0.7517], ["Ti", "2i", 0.0633, 0.679, 0.2779], ["Ti", "2i", 0.1766, 0.075, 0.4584], ["Ti", "2i", 0.3168, 0.4237, 0.0334], ["Ti", "2i", 0.4341, 0.8252, 0.2151], ["O", "2i", 0.0099, 0.1519, 0.5778], ["O", "2i", 0.0293, 0.1694, 0.2752], ["O", "2i", 0.0996, 0.2593, 0.9395], ["O", "2i", 0.1469, 0.5126, 0.8108], ["O", "2i", 0.2097, 0.6026, 0.4955], ["O", "2i", 0.2583, 0.5905, 0.1994], ["O", "2i", 0.2514, 0.9067, 0.3107], ["O", "2i", 0.3006, 0.8975, 0.0077], ["O", "2i", 0.3517, 0.9925, 0.688], ["O", "2i", 0.3948, 0.2509, 0.5548], ["O", "2i", 0.4697, 0.3339, 0.23], ["O", "2i", 0.4876, 0.3477, 0.9233]], "relaxed_in": "r²SCAN+U (U = 1 eV on uranium and 1.4 eV on Ti)", "starting_structure": "a calculated one from the Materials Project"}, "values": {"sites": {"Ca": {"Vzz_1e21_V_per_m2": 3.63, "asymmetry": 0.34, "isotope": "43Ca", "quadrupole_coupling_size_MHz": 3.59, "highest_NQR_line_MHz": 0.76}, "U1": {"Vzz_1e21_V_per_m2": null}, "U2": {"Vzz_1e21_V_per_m2": null}, "Ti1": {"Vzz_1e21_V_per_m2": 2.48, "asymmetry": 0.17, "Vzz_axis": "towards a neighbouring O", "isotope": "49Ti", "quadrupole_coupling_size_MHz": 14.8, "highest_NQR_line_MHz": 3.16}, "Ti2": {"Vzz_1e21_V_per_m2": 1.04, "asymmetry": 0.57, "Vzz_axis": "at 30° to its shortest bond (to O)", "isotope": "49Ti", "quadrupole_coupling_size_MHz": 6.2, "highest_NQR_line_MHz": 1.28}, "Ti3": {"Vzz_1e21_V_per_m2": 3.32, "asymmetry": 0.61, "Vzz_axis": "at 81° to its shortest bond (to O)", "isotope": "49Ti", "quadrupole_coupling_size_MHz": 19.8, "highest_NQR_line_MHz": 4.09}, "Ti4": {"Vzz_1e21_V_per_m2": -2.11, "asymmetry": 0.91, "Vzz_axis": "at 79° to its shortest bond (to O)", "isotope": "49Ti", "quadrupole_coupling_size_MHz": 12.6, "highest_NQR_line_MHz": 2.46}, "O1": {"Vzz_1e21_V_per_m2": -2.34, "asymmetry": 0.97, "isotope": "17O", "quadrupole_coupling_size_MHz": 1.45, "highest_NQR_line_MHz": 0.385}, "O2": {"Vzz_1e21_V_per_m2": -1.48, "asymmetry": 0.95, "isotope": "17O", "quadrupole_coupling_size_MHz": 0.914, "highest_NQR_line_MHz": 0.244}, "O3": {"Vzz_1e21_V_per_m2": 0.43, "asymmetry": 0.72, "isotope": "17O", "quadrupole_coupling_size_MHz": 0.264, "highest_NQR_line_MHz": 0.073}, "O4": {"Vzz_1e21_V_per_m2": 1.79, "asymmetry": 0.95, "isotope": "17O", "quadrupole_coupling_size_MHz": 1.11, "highest_NQR_line_MHz": 0.295}, "O5": {"Vzz_1e21_V_per_m2": 0.98, "asymmetry": 0.49, "isotope": "17O", "quadrupole_coupling_size_MHz": 0.605, "highest_NQR_line_MHz": 0.174}, "O6": {"Vzz_1e21_V_per_m2": 1.6, "asymmetry": 0.97, "isotope": "17O", "quadrupole_coupling_size_MHz": 0.991, "highest_NQR_line_MHz": 0.264}, "O7": {"Vzz_1e21_V_per_m2": 2.02, "asymmetry": 0.94, "isotope": "17O", "quadrupole_coupling_size_MHz": 1.25, "highest_NQR_line_MHz": 0.334}, "O8": {"Vzz_1e21_V_per_m2": -1.73, "asymmetry": 0.93, "isotope": "17O", "quadrupole_coupling_size_MHz": 1.07, "highest_NQR_line_MHz": 0.286}, "O9": {"Vzz_1e21_V_per_m2": 1.93, "asymmetry": 0.86, "isotope": "17O", "quadrupole_coupling_size_MHz": 1.19, "highest_NQR_line_MHz": 0.323}, "O10": {"Vzz_1e21_V_per_m2": 1.08, "asymmetry": 0.82, "isotope": "17O", "quadrupole_coupling_size_MHz": 0.671, "highest_NQR_line_MHz": 0.183}, "O11": {"Vzz_1e21_V_per_m2": 0.82, "asymmetry": 0.44, "isotope": "17O", "quadrupole_coupling_size_MHz": 0.505, "highest_NQR_line_MHz": 0.146}, "O12": {"Vzz_1e21_V_per_m2": 2.25, "asymmetry": 0.75, "isotope": "17O", "quadrupole_coupling_size_MHz": 1.39, "highest_NQR_line_MHz": 0.384}}}, "ground_state": {"method": "r²SCAN+U", "program": "dft", "energy_above_hull_meV_per_atom": 0, "magnetic_order": "ferromagnetic", "kind_of_order_is_decided_in_this_method": false}, "notes_on_the_results": {"notes": ["In 10²¹ V/m², Vzz comes out as +39.1 (asymmetry 0.31) at U1 and +58.1 (asymmetry 0.84) at U2. That isn't given as a value, since the f shell may be partly filled, and this calculation can't be relied on for which of its orbitals are filled.", "Where the asymmetry is near 1, Vzz's sign and axis say little.", "The remaining notes are on the crystal's structure and ground state.", "The magnetic order is undecided, since the lowest states are too close to rank with confidence.", "The electrons with a U may settle in several states, and this is the lowest that a search found in this cell.", "The ground state's band edges weren't searched for again with spin–orbit coupling, so its gap with that may be too wide."]}, "run_times": {"this_property": ["r²SCAN+U single point with electric field gradients (36 atoms, 120 k-points, spin-polarised): 2.5 min on 16 vCPUs (Intel Xeon)."]}}